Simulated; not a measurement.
{"formula": "BiS2", "space_group": "P2_1", "property": "Seebeck coefficient against doping and temperature", "of": {"carriers": "electrons"}, "method": {"name": "Boltzmann equation at a constant relaxation time, on r²SCAN's bands with spin–orbit coupling and without rVV10", "program": "The DFT code and BoltzTraP2 26.3.1", "known_error": "In our tests on 18 doped crystals with gaps under 1 eV in r²SCAN, it missed 76 measured coefficients by 24 μV/K in the median, and nine in ten by under 100. Our checks add no k-points between the lines that a note describes, so a value can occasionally be off by several times what they show, above all where many bands cross near an edge, as in a supercell."}, "notes": ["Each mass is that of one parabolic band with as many electrons and the same conductivity or Seebeck coefficient. Those are of the electrons alone, and count the undoped crystal's own among them.", "The values without an axis are for grains of all orientations side by side. In so low a symmetry the axes are the conductivity's principal ones, which are found anew at each doping and temperature.", "While one sign of carrier conducts, the coefficient depends on how the relaxation time changes with energy, and not on its length. The second set of values has scattering in proportion to the density of states, which in doped crystals missed measurements by more, nearly always falling short, and sometimes had the wrong sign.", "Doping only moves the Fermi level in the static crystal's bands, which is crude at 10²¹ per cm³. Phonon drag and polarons are left out, and whether the crystal can be so doped or so heated isn't calculated.", "The remaining notes are on the crystal's structure and ground state.", "Without spin–orbit coupling, the gap in r²SCAN+rVV10 of a compound of Pb, Bi or Po can be far wider than the real one, as it is in PbTe and Bi₂Te₃.", "With spin–orbit coupling a gap in r²SCAN+rVV10 is usually too narrow, so it needn't be nearer the real one than the gap without."], "caution": "Some of these results are doubtful; see the notes after them.", "structure": {"cell": {"a": 4.028, "b": 10.156, "c": 7.313, "beta": 106.03}, "sites": [["Bi", "2a", 0.0583, 0, 0.1192], ["Bi", "2a", 0.2796, 0.7647, 0.5584], ["S", "2a", 0.0838, 0.2538, 0.1693], ["S", "2a", 0.2958, 0.509, 0.591], ["S", "2a", 0.37, 0.2277, 0.7403], ["S", "2a", 0.4186, 0.0368, 0.8396]], "relaxed_in": "r²SCAN+rVV10", "starting_structure": "a guess, made by putting other elements into another crystal's structure, and relaxing or resizing it with learned potentials"}, "values": {"net_doping_per_cm3": [1e+18, 1e+19, 1e+20, 1e+21], "seebeck_coefficient_microvolt_per_K": {"300 K": [-386, -201, -74, -37], "600 K": [-494, -309, -154, -71], "900 K": [-246, -369, -219, -97]}, "seebeck_coefficient_with_scattering_by_density_of_states_microvolt_per_K": {"300 K": [-327, -144, -27, -10], "600 K": [-420, -228, -66, -23], "900 K": [-371, -283, -112, -33]}, "seebeck_coefficient_by_axis_microvolt_per_K": {"best conducting": {"300 K": [-387, -201, -81, -44], "600 K": [-513, -327, -175, -80], "900 K": [-332, -402, -245, -105]}, "second": {"300 K": [-394, -207, -70, -23], "600 K": [-484, -298, -133, -50], "900 K": [-243, -344, -187, -77]}, "third": {"300 K": [-367, -182, -68, -28], "600 K": [-464, -289, -140, -62], "900 K": [-13, -320, -200, -91]}}, "conductivity_over_relaxation_time_1e18_per_ohm_m_s": {"300 K": [0.065, 0.63, 5.2, 38], "600 K": [0.057, 0.55, 4.9, 37], "900 K": [0.16, 0.51, 4.5, 35]}, "conductivity_over_relaxation_time_by_axis_1e18_per_ohm_m_s": {"best conducting": {"300 K": [0.085, 0.82, 6.9, 74], "600 K": [0.074, 0.73, 7.0, 72], "900 K": [0.22, 0.75, 7.0, 68]}, "second": {"300 K": [0.078, 0.77, 6.8, 29], "600 K": [0.072, 0.7, 5.9, 28], "900 K": [0.19, 0.6, 4.9, 27]}, "third": {"300 K": [0.031, 0.29, 1.9, 11], "600 K": [0.024, 0.22, 1.8, 11], "900 K": [0.08, 0.19, 1.6, 10]}}, "undoped_seebeck_coefficient_microvolt_per_K": {"300 K": null, "600 K": -162, "900 K": -157}, "undoped_seebeck_coefficient_with_scattering_by_density_of_states_microvolt_per_K": {"300 K": null, "600 K": -549, "900 K": -374}, "undoped_seebeck_coefficient_by_axis_microvolt_per_K": {"best conducting": {"300 K": null, "600 K": -193, "900 K": -260}, "second": {"300 K": null, "600 K": -298, "900 K": -161}, "third": {"300 K": null, "600 K": 167, "900 K": 104}}, "undoped_conductivity_over_relaxation_time_1e18_per_ohm_m_s": {"300 K": null, "600 K": 0.0082, "900 K": 0.15}, "undoped_conductivity_over_relaxation_time_by_axis_1e18_per_ohm_m_s": {"best conducting": {"300 K": null, "600 K": 0.01, "900 K": 0.19}, "second": {"300 K": null, "600 K": 0.0096, "900 K": 0.17}, "third": {"300 K": null, "600 K": 0.0049, "900 K": 0.079}}, "undoped_carriers_of_each_sign_per_cm3": {"300 K": 33000000000000.0, "600 K": 9.7e+16, "900 K": 2.1e+18}, "fermi_level_above_the_conduction_band_bottom_eV": {"300 K": [-0.05, 0.02, 0.15, 0.41], "600 K": [-0.16, -0.04, 0.12, 0.4], "900 K": [-0.24, -0.13, 0.08, 0.38]}, "conductivity_mass_in_electron_masses": {"300 K": [0.43, 0.45, 0.54, 0.74], "600 K": [0.5, 0.51, 0.58, 0.76], "900 K": [0.58, 0.58, 0.63, 0.8]}, "seebeck_mass_in_electron_masses": {"300 K": [0.43, 0.45, 0.55, 1.2], "600 K": [0.54, 0.55, 0.68, 1.2], "900 K": [0.7, 0.71, 0.81, 1.2]}, "highest_power_factor_over_relaxation_time_1e10_W_per_m_K2_s": {"300 K": 6.1, "600 K": 19, "900 K": 34}, "doping_at_that_power_factor_per_cm3": {"300 K": 5e+20, "600 K": 7e+20, "900 K": 7e+20}, "seebeck_coefficient_at_that_power_factor_microvolt_per_K": {"300 K": -53, "600 K": -87, "900 K": -116}, "with_a_coefficient_of_at_least_100_microvolt_per_K": {"highest_power_factor_over_relaxation_time_1e10_W_per_m_K2_s": {"300 K": null, "600 K": 19}, "doping_at_that_power_factor_per_cm3": {"300 K": null, "600 K": 4e+20}, "seebeck_coefficient_at_that_power_factor_microvolt_per_K": {"300 K": null, "600 K": -101}}, "gap_of_these_bands_eV": 0.68}, "ground_state": {"method": "r²SCAN+rVV10", "program": "dft", "energy_above_hull_meV_per_atom": 22, "magnetic_order": "none"}, "notes_on_the_results": {"notes": ["The undoped crystal's own electrons and holes change the coefficient by 10 μV/K or more up to 10¹⁹ per cm³ at 900 K, and the second set's often at heavier doping and lower temperature too. Those values hang on the gap, and on giving electrons and holes the same relaxation time. r²SCAN usually makes a gap too narrow. HSE06 gives these bands a gap of 0.96 eV.", "The bands have a gap of 0.68 eV, against a gap of 1.18 eV without spin–orbit coupling.", "Within 0.3 eV of their bottom, the conduction bands have minima at a point near k = (0, 0, 0.12) (2 valleys, in one spin–orbit branch), at a point near k = (0.17, 0, −0.58) (2 valleys, in one spin–orbit branch, 0.22 eV higher) and at a point near k = (0.4, 0, −0.2) (2 valleys, in one spin–orbit branch, 0.26 eV higher). Here k is in the reciprocal axes of the conventional cell. Valleys with a barrier of under 15 meV between them count as one. Where the coupling parts the spins, a valley that is named for a point may lie beside it. Where two bands cross, the interpolation can make the crossing look like a valley.", "The sums count the calculated bands' states within 1.2 eV of the band edges, with BoltzTraP2's limit on the Fermi function's argument (fd._FD_XMAX) set to 60. For the second set, our script finds the mean squared velocity at each energy in bins of 0.005 meV, on up to eight randomly shifted k-meshes.", "BoltzTraP2 interpolated the bands from 1,209 k-points that symmetry leaves distinct, and misses further points near the edges by about 1 meV. The crystal's lattice planes lie up to 10.2 Å apart, so each k-point near a band edge was put on a line of 12 across the zone, at right angles to those planes. As a check, the sums were repeated with lines of half as many, and with a Fourier series that is smoother from one line to the next, each time with other random shifts. That changes the given tables of Seebeck coefficients and conductivities by 3% or less, with a coefficient's size taken as at least 86 μV/K and at most 500. Any that it changes by over 5%, or doesn't give, is null, as is an axis's coefficient wherever its conductivity is. So is any mass or power factor that rests on one, or itself changes by over 10%, or whose best doping isn't settled.", "The undoped values hang on the gap, and the coefficient above all on the assumption that electrons and holes have the same relaxation time. At 300 and 600 K they hold only for a perfect crystal, since a real one's defects can outnumber so few carriers.", "The highest power factor is sought among the dopings of 10¹⁷ to 10²¹ per cm³ that give the coefficient the carriers' own sign, and leave the Fermi level within 0.5 eV of the gap. At 300 and 600 K its coefficient is under 100 μV/K in size, so the carriers' own conduction of heat would leave a poor thermoelectric.", "The remaining notes are on the crystal's structure and ground state.", "The crystal's structure is within 0.1 Å of space group Cmc2_1.", "Another structure of this formula, one from the Materials Project in space group C2/m, lies 11 meV per atom below the crystal."]}, "run_times": {"this_property": ["r²SCAN single point, 2 runs (12 atoms): 14 s (40 k-points) and 28 s (150 k-points) on 4 vCPUs (AMD EPYC).", "r²SCAN single point with band energies (12 atoms, 40 k-points, bands at 89 k-points): 11 s on 16 vCPUs (AMD EPYC).", "r²SCAN single point with band energies, 2 runs (12 atoms, 40 k-points): 19 s (bands at 21 k-points) and 20 s (bands at 27 k-points) on 4 vCPUs (AMD EPYC).", "r²SCAN+SOC single point with band energies, 3 runs (12 atoms, 40 k-points): from 29 s (bands at 52 k-points) to 79 s (bands at 205 k-points) on 16 vCPUs (AMD EPYC), summing to 2.9 min.", "r²SCAN+SOC single point with band energies, 4 runs (12 atoms, 40 k-points): from 2.4 min (bands at 193 k-points) to 2.9 min (bands at 192 k-points) on 16 vCPUs (Intel Xeon), summing to 11 min.", "BoltzTraP2, band interpolation and Boltzmann transport, 3 runs (12 atoms, 18 bands): from 36 s (932 irreducible k-points) to 39 s (1,209 irreducible k-points) on 4 vCPUs (AMD EPYC), summing to 1.9 min.", "BoltzTraP2, band interpolation and search for valleys (12 atoms, 18 bands, 445 irreducible k-points): 4 s on 4 vCPUs (AMD EPYC).", "Together these used 4.0 vCPU-hours."]}}